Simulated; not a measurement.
{"formula": "Y2ZrS5", "space_group": "Pnma", "property": "elastic stiffness", "method": {"name": "r²SCAN, from the stresses under strains of about 1% with the atoms relaxed, at 0 K", "program": "dft", "known_error": "In our tests of r²SCAN on semiconductors and insulators without moments, the bulk modulus was typically 6% from the measured one (167 crystals), and the shear modulus 4%, mostly too high (57)."}, "notes": ["The constants are the independent ones, in Voigt's notation, with x along a and y in the plane of a and b.", "The first three moduli are a polycrystal's, as Hill's means of Reuss's and Voigt's bounds, and they give the sound speeds and the Debye temperature. The hydrostatic bulk modulus is a single crystal's, in the limit of zero pressure. The minimum conductivity is Cahill's estimate of what vibrations alone would carry in the same solid fully disordered, at high temperature, and isn't the crystal's.", "An elastically stable crystal can still have unstable vibrations.", "The remaining notes are on the crystal's structure and ground state.", "The gap in r²SCAN is typically 20 to 30% too narrow, by our tests."], "structure": {"cell": {"a": 11.599, "b": 7.752, "c": 7.267}, "sites": [["Y", "8d", 0.1791, 0.0026, 0.0201], ["Zr", "4c", 0.494, 0.25, 0.0774], ["S", "4c", 0.208, 0.25, 0.3084], ["S", "4c", 0.3186, 0.25, 0.8305], ["S", "4c", 0.497, 0.25, 0.4487], ["S", "8d", 0.0949, 0.0366, 0.6597]], "relaxed_in": "r²SCAN", "starting_structure": "a calculated one from the Materials Project"}, "values": {"bulk_modulus_GPa": 89.9, "shear_modulus_GPa": 48.0, "young_modulus_GPa": 122, "poisson_ratio": 0.27, "elastically_stable": true, "elastic_constants_GPa": {"C11": 131, "C12": 67.4, "C13": 56.1, "C22": 171, "C23": 57.5, "C33": 151, "C44": 51.2, "C55": 51.6, "C66": 48.2}, "density_g_per_cm3": 4.36, "hydrostatic_bulk_modulus_GPa": 89.3, "bulk_modulus_bounds_GPa": [89.3, 90.6], "shear_modulus_bounds_GPa": [47.6, 48.3], "universal_anisotropy_index": 0.09, "bulk_over_shear_modulus": 1.87, "young_moduli_along_x_y_z_GPa": [95.6, 130, 121], "linear_compressibilities_along_x_y_z_per_TPa": [4.58, 2.74, 3.87], "longitudinal_sound_speed_km_per_s": 5.94, "transverse_sound_speed_km_per_s": 3.32, "mean_sound_speed_km_per_s": 3.69, "debye_temperature_K": 402, "minimum_lattice_thermal_conductivity_W_per_m_K": 0.94}, "ground_state": {"method": "r²SCAN", "program": "dft", "energy_above_hull_meV_per_atom": 0, "magnetic_order": "none"}, "run_times": {"this_property": ["r²SCAN relaxation in a fixed cell for the elastic constants, 7 runs (32 atoms, 36 k-points): from 19 s (4 steps) to 36 s (5 steps) on 16 vCPUs (AMD EPYC), summing to 3.2 min."]}}